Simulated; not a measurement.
{"formula": "ZnCr2S4", "space_group": "Fd-3m", "property": "the optical frequencies, with the atoms that move in each", "method": {"name": "lattice dynamics at Γ, starting from the crystal as relaxed in PBE0", "program": "our DFT code", "run_in": "PBE0", "as_run": ["Our DFT code calculated the vibrations at Γ by perturbation theory in PBE0, for the relaxed crystal, in its magnetic order. The force constants come from a coarser k-mesh than usual, on which soft polar vibrations come out too soft."], "in_general": "The harmonic frequencies at the zone centre of the primitive cell are calculated in the ground state's own method and magnetic order, for a metal or an insulator. They leave out the longitudinal shift, anharmonicity and the rest of the zone, so they can't show that a crystal is stable. Against 15 or more crystals' measurements, r²SCAN's and HSE06's highest frequency was typically 2 or 3% off, more if soft. Our DFT code gives the force constants, or VASP the forces on displaced atoms, from which our own scripts take them. The scripts impose the crystal's symmetry and the acoustic sum rule, and find the modes."}, "notes": ["Our DFT code calculated the vibrations at Γ by perturbation theory in PBE0, for the relaxed crystal, in its magnetic order. The force constants come from a coarser k-mesh than usual, on which soft polar vibrations come out too soft."], "values": {"lowest_optical_vibration_at_Γ_in_cm⁻¹": 130, "highest_vibration_at_Γ_without_the_longitudinal_shift_in_cm⁻¹": 390}, "structure": {"origin_choice": 2, "cell": {"a": 10.012}, "sites": [["Zn", "8a", 0.125, 0.125, 0.125], ["Cr", "16d", 0.5, 0.5, 0.5], ["S", "32e", 0.2602, 0.2602, 0.2602]], "relaxed_in": "PBE0", "starting_structure": "a measured one from the Crystallography Open Database"}, "notes_on_the_results": {"notes": ["Optical vibrations at Γ in cm⁻¹, each with the element that has the largest share of its kinetic energy: 130 (×3, 54% Zn), 134 (×3, 88% Zn), 141 (×3, 56% Cr), 215 (×2, 73% Cr), 251 (×3, 100% S), 256 (×3, 47% Cr), 264 (×2, 100% S), 295 (×3, 95% S), 314 (×2, 73% S), 315 (73% Cr), 317 (×3, 56% S), 340 (×3, 53% Cr), 347 (×3, 94% S), 384 (73% S), 384 (×3, 57% S), 390 (100% S). In a polar crystal these are the transverse frequencies.", "Each element's frequency in cm⁻¹, if one of its atoms moved in every primitive cell, all in step, with the other atoms held, as a root mean square over sites and directions: Zn 164, Cr 269 and S 293. The root mean square of all the frequencies at Γ, with the three acoustic ones as zero, is 271 cm⁻¹."]}, "run_times": {"this_calculation": ["Our DFT code, PBE0 DFPT Γ-point phonons with their ground state (14 atoms, 16 k-points, spin-polarised): 3.9 min on 32 vCPUs (AMD EPYC)."]}}